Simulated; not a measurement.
{"formula": "V4C", "space_group": "I4_1/amd", "property": "optical response and colour of a metal", "method": {"name": "r²SCAN", "program": "dft", "known_error": "In our tests on 21 metals, its reflectance near 633 nm missed the measured one by 4 percentage points in the median, but by 19 to 28 in copper, TiN and AuAl₂, and in an earlier test by 38 in VN."}, "notes": ["The spectrum is that of independent particles, without local fields or spin–orbit coupling. The free electrons' damping isn't calculated, but taken as 0.1 eV. The transitions between bands are smeared by 0.1 eV, and their lifetimes, which would smooth peaks and dips, are left out.", "A reflectance is a flat surface's at normal incidence, and the colour is that of its mirror reflection in daylight. They and ε are means over polarisations. The film is free-standing and has that mean ε, and the sunlight is AM1.5G. The sphere is far smaller than the wavelength, and a value for a range is a mean over photon energy. The dip is the lowest clear local minimum from 390 to 750 nm, and its place is only rough.", "The lowest plasmon is taken as the first energy at which ε₁ rises through zero with an ε₂ under 2, or under 5 if that zero is sharp. The strongest peak of energy loss can lie far higher. Over 8 eV ε₁ often grazes zero, so the plasmon can be many eV wide, and another zero could have counted. Its energy hasn't been tested against measurement."], "values": {"unscreened_plasma_energy_of_free_electrons_eV": 2.36, "least_unscreened_plasma_energy_over_polarisations_eV": 1.88, "polarisation_of_plasmon_and_onset": "across c", "lowest_plasmon_eV": 20.92, "interband_onset_eV": null, "reflectance_percent": {"450 nm": 58, "550 nm": 56, "633 nm": 58, "650 nm": 59}, "permittivity_at_633_nm": {"ε1": 3.3, "ε2": 31}, "dip_in_reflectance": {"wavelength_nm": 420, "reflectance_percent": 56}, "interband_ε2": {"0.5 eV": 75, "0.75 eV": 51, "1 eV": 42, "1.25 eV": 37, "1.5 eV": 39, "2 eV": 30, "3 eV": 23, "5 eV": 8.9}, "colour_CIELAB": {"L*": 80, "a*": 1, "b*": -1, "C*": 1}, "sunlight_absorbed_by_an_opaque_piece_percent": 40, "daylight_through_a_10_nm_film_percent": 15, "width_of_hyperbolic_range_eV": 0.0, "absorption_of_a_small_sphere_in_water_um2_per_um3": {"400 to 700 nm": 9.6, "700 to 1350 nm": 3.4}, "mean_interband_ε2_from_800_to_2500_nm": 46}, "structure": {"origin_choice": 2, "cell": {"a": 6.557, "c": 5.483}, "sites": [["V", "16h", 0, 0.0512, 0.2119], ["C", "4a", 0, 0.75, 0.125]], "relaxed_in": "r²SCAN", "starting_structure": "a calculated one from the Alexandria database"}, "ground_state": {"method": "r²SCAN", "program": "dft", "energy_above_hull_meV_per_atom": 95, "magnetic_order": "none"}, "notes_on_the_results": {"notes": ["The free electrons' plasma energy is 2.36 eV (2.6 across c and 1.9 along c). The plasmon is given for light polarised across c, where the crystal conducts best. That polarisation's ε₁ first rises through zero at 0.33 eV, but with an ε₂ of 117 that is too damped to count as a plasmon. The lowest zero that is sharp, or has little loss, is the plasmon at 20.92 eV.", "For light polarised across c, the ε₂ of the transitions between bands is already over 1 at 0.3 eV, the lowest energy that is looked at, so no onset is given. A clear window, in which it stays under 1 just above the plasmon, is looked for only where the plasmon lies under 5 eV.", "At 633 nm, depending on the polarisation, it reflects 56% across c and 63% along c, a contrast of 6 points by the unrounded values.", "The absorption of a small sphere of it in water has no strong, clear peak between 0.5 and 5 eV, but rises to 60 μm² per μm³ by 5 eV. The sphere's plasmon needs ε₁ near −3.5 and a small ε₂.", "From 2.01 eV to 2.18 eV, ε₁ is negative for one polarisation and positive for another, and that is the widest of several such stretches. But to count as hyperbolic it has to be larger in size than ε₂ in both, and no such range is 0.05 eV wide. Within that stretch it comes nearest at 2.08 eV, where ε is 5.5 + 26i across c and −0.78 + 32i along c."]}, "run_times": {"this_property": ["r²SCAN single point with independent-particle optics (10 atoms, 8×8×8 k-mesh, 79 empty bands): 18 min on 4 vCPUs (AMD EPYC)."]}}